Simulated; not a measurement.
{"material": "amorphous SiO₂/largely crystalline HfO₂ with an oxide layer of 50% Mg and 50% Nb", "family": "dipole layers between amorphous silica and largely crystalline hafnia", "design": {"dopant": "Nb", "codopant": "Mg", "share": 50}, "added_cations_1e14_per_cm2": {"Mg": 3.63, "Nb": 3.63}, "method": "Learned potentials made this structure. NEP89 quenched the two films, and PET-MAD relaxed them, and then, with every mass set to 25 u, melted the middle of the stack at 5000 K, held it at 3200 K for 4.5 ps, cooled it to 1400 K in 9 ps and then to 100 K, and relaxed it. r²SCAN at 500 eV (PAW, Γ point, dipole correction) then relaxed it for up to 12 steps, towards 0.12 eV/Å. Atoms tagged 0 stayed where the potentials put them, and those tagged 2 moved as one body. The undoped stacks' and crystalline oxides' values were calculated beforehand in the DFT code, with the same PAW files. A threshold shift is the vacuum step of a blank, which is the same stack with a layer of HfO₂, less this stack's.", "check_against_measurements": "This method missed its check: for six elements, differences between mean shifts were 0.32 V off, where 0.25 was allowed and predicting no change gives 0.44. That supports a large change's direction, and not its size. The other quantities are unchecked. No measured shift was compared for Nb.", "limits": "There is no silicon channel, gate metal or fixed charge, and the layer was put at the interface by hand. The potentials have no explicit long-range electrostatics. PET-MAD's energies favour large dipoles more than r²SCAN's do, so it probably exaggerates differences between layers. The slab's free faces can set its gap. The melt's height is fixed by an assumed volume for each oxide, which the added thickness mostly repeats.", "note": "This is one small glass. Its step scatters from glass to glass by 0.6 to 1.2 V, depending on the layer, so only the mean of many is a prediction. A state's shares are as the DFT code divides it among the atoms, and another division would give other shares.", "zero_of_the_shifts": "The blank only adds HfO₂ to HfO₂, which should shift nothing, yet its vacuum step lies 0.26 ± 0.05 V from that of the stack with no layer, for an unknown cause. So the zero of these shifts is unsure by about that much, and those from the blank were mostly more negative than the measured ones. This layer's mean shift is negative from the blank and positive from the stack with no layer, so the calculation doesn't show which way it moves a threshold.", "threshold_shift_of_all_cells_V": {"mean": -0.062, "standard_error": 0.082, "cells": 128, "mean_from_the_stack_with_no_layer": 0.203}, "r2SCAN": {"vacuum_step_hafnia_less_silica_eV": -1.389, "slab_gap_eV": 3.383, "highest_filled_state_shares": {"Si": 0.0, "O": 0.95, "Hf": 0.04, "Mg": 0.0, "Nb": 0.0}, "lowest_empty_state_shares": {"Si": 0.01, "O": 0.31, "Hf": 0.03, "Mg": 0.01, "Nb": 0.65}, "threshold_shift_V": -0.915, "largest_force_left_eV_per_angstrom": 0.096, "dopants": {"Mg": {"effective_coordination_number": 4.1, "oxygen_bond_angstrom": 2.009, "share_of_its_oxygens_on_Si": 0.31, "share_of_its_oxygens_on_Hf": 0.5}, "Nb": {"effective_coordination_number": 5.35, "oxygen_bond_angstrom": 1.958, "share_of_its_oxygens_on_Si": 0.2, "share_of_its_oxygens_on_Hf": 0.65}}, "Si_O_Si_bridges": 43, "oxygens_on_one_Si": 10, "O_O_bonds": 0}, "structure_from_the_learned_potentials": {"cell_angstrom": [10.5, 10.5, 29.0], "elements": "Si O Si Si Si O O Si O O Si O O O O O Si O Si O O O O Si O Si Si O O O O Si O O O Si Si Si O O O Si Si Si Si O Si O O O O O O Si O O Si O O O O O O O O O Si O O Si O O Hf Hf O O O O Hf O Hf O O O O O O O Hf O O O O Hf Hf O O O Hf Hf O O Hf Hf O O O Hf O O O O O O O Hf Hf O Hf O O O O O O O O Hf O Hf O Hf Hf O O Hf O Hf O Hf O Hf Hf O O Mg O Nb Nb O Mg O Mg O O O O O O Nb Mg O O O Nb O", "tags": "0001010000011000011101010110001101000011101101101010110000110100111010112122212111221112112122221221222122112211222122111122111212112112212211111111111111111111111111", "positions_angstrom": [[4.517, 4.554, 6.262], [3.075, 4.313, 6.956], [4.161, 9.939, 6.279], [7.858, 8.474, 12.509], [8.043, 7.101, 6.345], [4.23, 0.642, 10.328], [4.951, 3.144, 5.606], [3.866, 0.668, 8.76], [1.1, 3.578, 8.622], [8.564, 9.489, 8.711], [5.426, 1.963, 6.623], [0.131, 10.116, 10.678], [10.245, 3.508, 13.244], [9.339, 2.092, 8.35], [1.422, 2.11, 6.515], [8.844, 5.83, 5.748], [1.598, 0.598, 7.096], [1.108, 6.494, 11.92], [3.548, 8.214, 12.532], [8.124, 9.452, 11.21], [9.036, 8.365, 6.407], [5.249, 5.25, 12.169], [6.899, 2.22, 7.188], [10.22, 2.958, 14.809], [2.257, 0.732, 8.574], [5.583, 6.559, 11.272], [9.33, 9.226, 10.153], [7.51, 6.721, 7.842], [4.508, 1.939, 7.977], [8.569, 0.456, 6.454], [2.761, 4.635, 12.976], [10.057, 6.859, 11.608], [5.689, 4.797, 7.369], [2.085, 1.16, 11.787], [2.621, 10.382, 6.06], [6.006, 6.187, 8.141], [9.541, 4.578, 6.464], [8.461, 1.982, 6.969], [4.256, 7.52, 11.267], [5.853, 6.126, 9.747], [9.89, 7.684, 10.212], [9.264, 9.726, 7.243], [3.715, 1.335, 11.713], [4.274, 4.077, 12.766], [1.624, 3.633, 7.069], [2.321, 9.164, 12.111], [1.152, 10.335, 11.949], [5.227, 0.574, 5.808], [6.809, 7.304, 12.034], [0.638, 4.596, 6.205], [4.478, 0.702, 12.998], [5.017, 7.252, 7.421], [0.281, 10.328, 13.328], [1.852, 5.926, 13.25], [9.304, 4.631, 8.098], [4.519, 5.859, 5.271], [5.155, 7.275, 5.794], [0.322, 10.137, 7.288], [4.729, 8.679, 13.553], [2.929, 7.128, 13.619], [6.736, 7.377, 5.41], [4.129, 2.894, 11.683], [4.384, 8.617, 5.373], [4.37, 9.854, 7.919], [9.344, 7.783, 12.745], [9.701, 3.283, 10.583], [9.218, 3.938, 12.022], [8.979, 3.137, 5.947], [9.252, 5.492, 11.584], [10.008, 3.449, 8.983], [0.826, 5.812, 17.616], [10.122, 4.031, 16.03], [3.654, 2.927, 22.209], [1.698, 6.622, 19.427], [8.898, 1.516, 21.723], [3.657, 1.555, 23.683], [1.907, 4.045, 21.906], [2.911, 0.222, 15.123], [0.156, 2.93, 22.204], [1.496, 2.678, 17.909], [5.558, 1.429, 19.601], [8.699, 5.174, 17.971], [5.403, 1.516, 21.723], [3.652, 6.814, 23.654], [7.769, 3.709, 12.688], [0.017, 7.937, 19.933], [8.807, 2.654, 18.069], [1.91, 9.301, 21.895], [5.127, 6.365, 19.576], [2.847, 0.423, 18.15], [7.155, 4.375, 23.727], [3.407, 5.575, 16.137], [3.652, 4.372, 23.729], [0.158, 8.185, 22.175], [5.403, 5.523, 23.292], [8.903, 4.042, 21.912], [0.245, 0.168, 19.41], [3.661, 9.611, 23.713], [8.908, 0.26, 23.3], [10.446, 9.163, 17.907], [5.403, 4.043, 21.917], [0.157, 4.375, 23.721], [7.158, 8.181, 22.179], [7.125, 4.748, 14.372], [0.154, 6.815, 23.647], [5.4, 6.77, 21.701], [3.712, 2.298, 20.042], [8.875, 6.566, 19.595], [5.412, 9.299, 21.898], [1.907, 6.774, 21.696], [8.506, 5.98, 14.872], [7.173, 2.797, 20.081], [7.152, 1.557, 23.684], [0.159, 9.612, 23.713], [0.157, 1.556, 23.674], [8.972, 1.226, 19.548], [3.659, 8.182, 22.176], [7.152, 6.815, 23.655], [10.462, 4.024, 18.25], [0.726, 0.173, 16.639], [5.328, 10.249, 18.533], [1.202, 2.32, 15.049], [8.899, 6.771, 21.697], [7.162, 9.612, 23.718], [7.016, 5.368, 19.776], [6.196, 2.285, 17.929], [1.87, 8.266, 18.11], [1.906, 5.523, 23.285], [0.059, 5.322, 19.878], [7.152, 2.928, 22.21], [0.117, 2.675, 20.036], [7.101, 9.155, 18.585], [8.905, 5.522, 23.287], [3.695, 8.034, 19.998], [7.269, 7.932, 20.119], [5.41, 0.26, 23.302], [1.911, 1.518, 21.721], [10.151, 6.254, 15.926], [8.907, 9.3, 21.895], [1.91, 0.261, 23.299], [3.738, 2.68, 16.372], [1.85, 1.52, 19.588], [3.781, 9.003, 18.107], [5.508, 7.722, 18.146], [8.61, 10.418, 17.861], [4.288, 7.179, 15.178], [7.522, 9.435, 13.725], [4.68, 4.346, 16.135], [4.769, 10.298, 14.69], [0.075, 8.236, 15.988], [7.56, 1.789, 16.405], [6.125, 0.619, 15.525], [8.904, 0.258, 13.845], [4.295, 8.892, 16.111], [0.877, 5.86, 14.477], [3.354, 5.521, 19.47], [4.98, 3.636, 14.155], [5.676, 5.885, 15.082], [6.964, 3.743, 16.087], [2.183, 1.508, 16.432], [1.065, 9.62, 15.01], [5.448, 4.846, 17.912], [8.759, 7.87, 17.998], [9.024, 1.836, 14.956], [7.154, 3.982, 18.387], [7.267, 0.176, 19.99]]}, "structure_after_r2SCAN": {"cell_angstrom": [10.5, 10.5, 29.0], "elements": "Si O Si Si Si O O Si O O Si O O O O O Si O Si O O O O Si O Si Si O O O O Si O O O Si Si Si O O O Si Si Si Si O Si O O O O O O Si O O Si O O O O O O O O O Si O O Si O O Hf Hf O O O O Hf O Hf O O O O O O O Hf O O O O Hf Hf O O O Hf Hf O O Hf Hf O O O Hf O O O O O O O Hf Hf O Hf O O O O O O O O Hf O Hf O Hf Hf O O Hf O Hf O Hf O Hf Hf O O Mg O Nb Nb O Mg O Mg O O O O O O Nb Mg O O O Nb O", "tags": "0001010000011000011101010110001101000011101101101010110000110100111010112122212111221112112122221221222122112211222122111122111212112112212211111111111111111111111111", "positions_angstrom": [[4.517, 4.554, 6.262], [3.075, 4.313, 6.956], [4.161, 9.939, 6.279], [7.758, 8.496, 12.477], [8.043, 7.101, 6.345], [4.213, 0.644, 10.324], [4.951, 3.144, 5.606], [3.866, 0.668, 8.76], [1.1, 3.578, 8.622], [8.564, 9.489, 8.711], [5.426, 1.963, 6.623], [0.051, 10.253, 10.531], [9.951, 3.7, 13.105], [9.339, 2.092, 8.35], [1.422, 2.11, 6.515], [8.844, 5.83, 5.748], [1.598, 0.598, 7.096], [0.9, 6.403, 11.738], [3.37, 8.262, 12.346], [8.097, 9.532, 11.23], [9.036, 8.365, 6.407], [5.122, 5.323, 12.133], [6.899, 2.22, 7.188], [9.887, 3.066, 14.61], [2.257, 0.732, 8.574], [5.459, 6.618, 11.204], [9.28, 9.298, 10.145], [7.51, 6.721, 7.842], [4.508, 1.939, 7.977], [8.569, 0.456, 6.454], [2.582, 4.701, 12.846], [9.868, 6.846, 11.477], [5.689, 4.797, 7.369], [1.985, 1.253, 11.673], [2.621, 10.382, 6.06], [6.006, 6.187, 8.141], [9.541, 4.578, 6.464], [8.461, 1.982, 6.969], [4.097, 7.516, 11.119], [5.812, 6.114, 9.729], [9.824, 7.764, 10.152], [9.264, 9.726, 7.243], [3.605, 1.438, 11.606], [4.077, 4.142, 12.6], [1.624, 3.633, 7.069], [2.182, 9.228, 11.879], [1.05, 10.432, 11.807], [5.227, 0.574, 5.808], [6.654, 7.404, 11.951], [0.638, 4.596, 6.205], [4.359, 0.879, 12.921], [5.017, 7.252, 7.421], [0.152, 10.374, 13.156], [1.636, 5.966, 13.11], [9.304, 4.631, 8.098], [4.519, 5.859, 5.271], [5.155, 7.275, 5.794], [0.322, 10.137, 7.288], [4.538, 8.772, 13.35], [2.684, 7.214, 13.429], [6.736, 7.377, 5.41], [3.961, 3.007, 11.467], [4.384, 8.617, 5.373], [4.37, 9.854, 7.919], [9.216, 7.742, 12.666], [9.626, 3.304, 10.544], [8.947, 4.02, 11.855], [8.979, 3.137, 5.947], [8.95, 5.555, 11.336], [10.008, 3.449, 8.983], [0.459, 5.915, 17.342], [9.769, 4.131, 15.819], [3.235, 3.041, 21.887], [1.294, 6.732, 19.13], [8.478, 1.63, 21.402], [3.237, 1.669, 23.362], [1.488, 4.159, 21.585], [2.602, 0.34, 14.85], [-0.264, 3.044, 21.883], [1.104, 2.771, 17.613], [5.135, 1.545, 19.28], [8.32, 5.285, 17.678], [4.984, 1.63, 21.401], [3.233, 6.928, 23.333], [7.484, 3.741, 12.444], [-0.4, 8.063, 19.619], [8.427, 2.755, 17.782], [1.49, 9.416, 21.573], [4.756, 6.482, 19.264], [2.447, 0.515, 17.896], [6.736, 4.489, 23.406], [3.073, 5.568, 15.859], [3.232, 4.486, 23.408], [-0.262, 8.299, 21.854], [4.984, 5.637, 22.971], [8.484, 4.156, 21.591], [-0.161, 0.287, 19.099], [3.241, 9.725, 23.392], [8.488, 0.374, 22.979], [10.038, 9.274, 17.612], [4.983, 4.157, 21.596], [-0.262, 4.489, 23.4], [6.738, 8.295, 21.858], [6.798, 4.797, 14.117], [-0.265, 6.929, 23.325], [4.981, 6.884, 21.379], [3.3, 2.423, 19.728], [8.466, 6.685, 19.283], [4.993, 9.413, 21.576], [1.488, 6.888, 21.375], [8.18, 6.03, 14.575], [6.765, 2.906, 19.768], [6.733, 1.671, 23.363], [-0.26, 9.726, 23.392], [-0.263, 1.67, 23.353], [8.571, 1.329, 19.253], [3.24, 8.296, 21.855], [6.733, 6.929, 23.334], [10.085, 4.123, 17.976], [0.378, 0.245, 16.331], [4.899, 10.348, 18.256], [0.872, 2.434, 14.799], [8.48, 6.885, 21.376], [6.742, 9.726, 23.397], [6.642, 5.482, 19.483], [5.796, 2.392, 17.621], [1.459, 8.38, 17.824], [1.487, 5.637, 22.964], [-0.345, 5.446, 19.591], [6.733, 3.043, 21.888], [-0.296, 2.791, 19.734], [6.688, 9.279, 18.242], [8.485, 5.637, 22.966], [3.311, 8.154, 19.698], [6.83, 8.051, 19.78], [4.99, 0.375, 22.98], [1.491, 1.632, 21.4], [9.797, 6.355, 15.666], [8.488, 9.414, 21.574], [1.491, 0.375, 22.978], [3.405, 2.71, 16.139], [1.441, 1.633, 19.287], [3.36, 9.105, 17.848], [5.097, 7.815, 17.801], [8.218, 10.551, 17.536], [3.986, 7.197, 15.032], [7.435, 9.426, 13.71], [4.362, 4.359, 15.905], [4.47, 10.347, 14.532], [-0.285, 8.322, 15.716], [7.258, 1.821, 16.183], [5.83, 0.545, 15.452], [8.785, 0.288, 13.697], [3.808, 8.942, 15.85], [0.635, 5.949, 14.315], [2.968, 5.662, 19.159], [4.739, 3.618, 13.972], [5.364, 5.919, 14.888], [6.665, 3.824, 15.863], [1.829, 1.589, 16.158], [0.892, 9.591, 14.811], [5.07, 4.936, 17.671], [8.358, 7.979, 17.678], [8.714, 1.93, 14.716], [6.788, 4.083, 18.092], [6.856, 0.289, 19.648]]}, "run_times": ["melt and quench of 2 cells with the learned potential PET-MAD, 64 runs (166 atoms): 3,460 to 5,289 s each on 4 vCPUs (AMD EPYC).", "r²SCAN relaxation, 128 runs (166 atoms): 103 to 1,461 s each on 16 vCPUs (AMD EPYC, Intel Xeon).", "HSE06 single point, 4 runs (166 atoms): 423 to 511 s each on 16 vCPUs (AMD EPYC)."]}